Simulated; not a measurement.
{"formula": "Fe2CoZnN", "space_group": "P4/mmm", "property": "magnetic ground state among collinear orders", "method": {"name": "r²SCAN", "program": "dft", "known_error": "On metals of V to Ni other than oxides and halides in our tests, it told rightly whether a magnet has a net moment or is an antiferromagnet in 82 of 96, made strong magnets' net moments 14% too large on average, and gave moments to 13 of 22 that have no magnetic order. Its competing phases and elements may have used any of our builds. Put on one zero, their energies agreed within 0.13 meV per atom in nine of ten, but about one magnetic run in fifty ended in another state."}, "notes": ["The moments are spins alone, and a site's is that within a sphere whose radius is about 0.4 of its atom's shortest bond.", "Moments that are too large can reverse the polarisation's sign, as they do in iron.", "In our tests r²SCAN made most magnetic metals' net moments too large, a few by over half. A weak moment can be several times too large, and even a large one may not be real."], "caution": "Some of these results are doubtful; see the notes after them.", "values": {"magnetic_order": "ferromagnetic", "kind_of_order_is_decided_in_this_method": true, "net_moment_μB_per_formula_unit": 5.93, "magnetisation_T": 1.29, "site_moments_μB": {"Fe": 2.27, "Co": 1.26, "Zn": -0.12, "N": 0.05}, "spin_polarisation_at_fermi_level_percent": -64, "list_of_orders": [{"order": "parallel spins", "energy_meV_per_magnetic_atom": 0}, {"order": "spins opposed in 1/4 of the Co–Fe pairs at 2.67 Å, half of the bridged Co–Co pairs at 3.77 Å and half of the bridged Fe–Fe pairs at 3.77 Å", "energy_meV_per_magnetic_atom": 65}, {"order": "spins opposed in half of the Co–Fe pairs at 2.67 Å, all of the bridged Co–Co pairs at 3.77 Å and all of the bridged Fe–Fe pairs at 3.77 Å (1.0 μB on Co)", "energy_meV_per_magnetic_atom": 71}]}, "structure": {"cell": {"a": 3.774, "c": 3.769}, "sites": [["Fe", "2e", 0, 0.5, 0.5], ["Co", "1a", 0, 0, 0], ["Zn", "1c", 0.5, 0.5, 0], ["N", "1b", 0, 0, 0.5]], "relaxed_in": "r²SCAN", "starting_structure": "a calculated one from the Open Quantum Materials Database"}, "ground_state": {"method": "r²SCAN", "program": "dft", "energy_above_hull_meV_per_atom": 81}, "notes_on_the_results": {"notes": ["By their coarse meshes of k-points, the list's energies can be several meV off.", "The polarisation is averaged over about 0.1 eV, and is negative since it favours the minority spin.", "The pairs that N bridges at over 140° are Co–N–Co at 3.77 Å (180°); and Fe–N–Fe at 3.77 Å (180°).", "This is the lowest state found from 16 collinear starts. The list's distances and energies, per Fe or Co atom, are from rougher runs with fewer k-points, on the structure relaxed from parallel spins. With the two compared states relaxed and with the full k-points, the best other state (spins opposed in half of the Co–Fe pairs at 2.67 Å, all of bridged Co–Co at 3.77 Å and all of bridged Fe–Fe at 3.77 Å) lies 51 meV per Fe or Co atom higher. The list leaves out further states, from +73 up.", "The best other state, which lay at +71 meV per Fe or Co atom in the rougher runs, has relaxed into a structure that differs from the ground state's by a strain of up to 3.9%. A start with parallel spins that is relaxed from there reaches no clearly lower form."]}}